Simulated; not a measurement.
{"formula": "ZrPd8Zn2", "space_group": "C2/m", "property": "plasma frequency and Fermi velocity", "method": {"name": "r²SCAN", "program": "The DFT code and BoltzTraP2 26.3.1", "known_error": "In our tests on 28 metals, its plasma frequencies missed the measured ones by 13% in the median and were mostly too high, most of all in the magnets Fe and FeSn, at 1.7 and 2.6 times the measured."}, "notes": ["BoltzTraP2 interpolated the bands from 2646 irreducible k-points. The sums over the Fermi surface are at 300 K, without spin–orbit coupling. The plasma frequency is Drude's, unscreened. All electrons are taken to have one mean free path λ, which isn't calculated. Correlations that make electrons heavier are left out."], "structure": {"cell": {"a": 13.889, "b": 4.033, "c": 6.242, "beta": 108.04}, "sites": [["Zr", "2a", 0, 0, 0], ["Pd", "4i", 0.1002, 0, 0.4645], ["Pd", "4i", 0.1817, 0, 0.9251], ["Pd", "4i", 0.3558, 0, 0.7988], ["Pd", "4i", 0.4563, 0, 0.2728], ["Zn", "4i", 0.2777, 0, 0.352]], "relaxed_in": "r²SCAN", "starting_structure": "a calculated one from the Alexandria database"}, "values": {"plasma_frequency_eV": 3.18, "rms_fermi_velocity_1e5_m_per_s": 3.21, "resistivity_times_mean_free_path_1e-16_ohm_m2": 19.1, "lowest_plasma_frequency_eV": 2.7, "highest_plasma_frequency_eV": 3.76, "resistivity_times_mean_free_path_along_best_axis_1e-16_ohm_m2": 15.9, "resistivity_times_mean_free_path_along_worst_axis_1e-16_ohm_m2": 21.6}, "ground_state": {"method": "r²SCAN", "program": "dft", "energy_above_hull_meV_per_atom": 58, "magnetic_order": "none"}, "notes_on_the_results": {"notes": ["The plasma frequency is 3.76 eV normal to the bc plane, 2.98 along c and 2.70 along b, with a root mean square of 3.18. On their own k-mesh, these sums have 0.57 states per eV and atom at the Fermi level.", "The resistivity times λ is 15.9 × 10⁻¹⁶ Ω m² at 6° from the normal to the bc plane, 21.0 at 6° from c and 21.6 along b, with a harmonic mean of 19.1."]}, "run_times": {"this_property": ["r²SCAN single point with band energies, 10 runs (11 atoms, 315 k-points): from 9 s (bands at 128 k-points) to 38 s (bands at 320 k-points) on 16 vCPUs, summing to 4.4 min.", "BoltzTraP2, band interpolation and Boltzmann transport, 4 runs (11 atoms): from 2 s (5 bands, 128 irreducible k-points) to 34 s (6 bands, 2,646 irreducible k-points) on 4 vCPUs (AMD EPYC), summing to 46 s.", "Together these used 73 vCPU-minutes."]}}